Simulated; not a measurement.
{"formula": "HgCd3Cl8", "space_group": "R-3m", "property": "point defect", "of": {"defect": "interstitial Hg"}, "method": {"name": "DD-RSH-CAM supercell at one k-point, with the atoms held where r²SCAN+rVV10 left them after a search in PBEsol, and corrected for its size", "program": "VASP 6.6.1, with our DFT code for the band gap and the permittivities, and pydefect 0.10.1 for the correction"}, "notes": ["Charges from +2 to 0 were calculated, in a supercell of 48 atoms whose images lie 10.6 Å apart. There, at one mean-value k-point, away from Γ, VASP relaxed seven defect structures with PBEsol, and then, with r²SCAN+rVV10, the best at each charge that the defect held. A relaxation stops, often at its first step in the second functional, once it is predicted to gain under 4 meV more in the first or 8 meV in the second, and that gain is counted. One that runs out of steps may have up to 50 meV left. The size correction (after Kumagai and Oba) uses a static permittivity of 4.0 to 8.5 by axis.", "VASP then ran DD-RSH-CAM on four of the defect's structures and on the perfect cell, with the atoms held. Those are the states that were stable in r²SCAN or might become so, and the hybrid hasn't tested any other charge. The valence-band top is the perfect cell's highest level, moved by r²SCAN's step from its k-point to the true top, and the gap of 5.4 eV is DD-RSH-CAM's by our DFT code. These values leave out spin–orbit coupling, which narrows the ground state's gap by 0.04 eV. DD-RSH-CAM's share of exact exchange falls from 100% at short range to 29% at long range, which is the inverse of the crystal's electronic permittivity, and is half way between at 0.4 Å.", "Each charge's spin was chosen at a k-point that splits degenerate levels, and in PBEsol unless another came close there, so a higher one may be the true one. Only its likeliest places were calculated, so a lower one may have been missed. Only the nearest neighbours are listed, so longer bonds may be left out.", "The remaining notes are on the crystal's structure and ground state.", "The gap of a halide in r²SCAN+rVV10 is typically 25 to 35% too narrow, by our tests."], "caution": "Some of these results are doubtful; see the notes after them.", "structure": {"cell": {"a": 7.7, "c": 17.432}, "sites": [["Hg", "3a", 0, 0, 0], ["Cd", "9e", 0.5, 0, 0], ["Cl", "6c", 0, 0, 0.2511], ["Cl", "18h", 0.1641, 0.8359, 0.5838]], "relaxed_in": "r²SCAN+rVV10", "starting_structure": "a calculated one from the Alexandria database"}, "values": {"host_band_gap_eV": 5.42, "stable_charges": [2, 1, 0], "further_charges_may_be_stable": true, "transition_levels": [{"charges": "+2/+1", "above_valence_band_eV": 3.49, "below_conduction_band_eV": 1.93}, {"charges": "+1/0", "above_valence_band_eV": 3.62, "below_conduction_band_eV": 1.8}]}, "ground_state": {"method": "r²SCAN+rVV10", "program": "our DFT code", "energy_above_hull_meV_per_atom": 8, "magnetic_order": "none"}, "notes_on_the_results": {"notes": ["As the Fermi level rises through the gap, the defect's charge goes from +2 to +1, then 0. (+2/+1) lies 3.49 eV above the valence-band top and 1.93 eV below the conduction-band bottom. (+1/0) lies 3.62 eV above the valence-band top and 1.80 eV below the conduction-band bottom. No negative state was found to be stable in the gap.", "Counting from the valence-band top, the study from r²SCAN+rVV10's energies, in HSE06's gap of 3.8 eV, has (+2/+1) at 2.24 eV; (+1/0) at 2.39 eV. That puts (+2/+1) 1.54 eV and (+1/0) 1.39 eV below HSE06's conduction-band bottom.", "At a charge of +2, it has 6 Cl at 2.63 Å. At a charge of +1, with one unpaired electron and 43% of the atoms' spin on one Hg, it has 6 Cl at 2.71 Å. At a charge of 0, it has 6 Cl at 2.80 Å.", "No run was made at a negative charge, since the search stops where PBEsol shows no level of the defect's own for more electrons, so such a state isn't ruled out.", "The charge +1 is stable by only 0.06 eV, which is within this method's error, so it may not be stable at all."], "on_the_method": {"known_error": "This sort of defect wasn't checked systematically, but donors' levels deeper than 0.1 eV were 0.4 eV from measured ones on average, and anion vacancies' 0.2 eV."}}, "run_times": {"this_property": ["Our DFT code, r²SCAN DFPT permittivity and Born charges with their ground state (12 atoms, 4×4×4 k-mesh, further k-points of its own for the field's response): 24 s on 16 vCPUs (Intel Xeon).", "Our DFT code, RPA@r²SCAN dielectric matrix at one q-point with its ground state (12 atoms, 4 k-points, 1,245 empty bands, 150 eV screening cutoff): 19 s on 16 vCPUs (AMD EPYC).", "Our DFT code, DD-RSH-CAM single point (12 atoms, 50 k-points): 88 s on 16 vCPUs (Intel Xeon).", "Our DFT code, DD-RSH-CAM's screened stand-in single point with band energies (12 atoms, 50 k-points, bands at 1 k-point): 78 s on 16 vCPUs (Intel Xeon).", "Our DFT code, r²SCAN single point, 2 runs (12 atoms): 9 s (50 k-points) and 17 s (5×5×5 k-mesh) on 4 vCPUs (Intel Xeon).", "Our DFT code, r²SCAN single point with band energies, 3 runs (12 atoms): from 5 s (50 k-points, bands at 4 k-points) to 10 s (50 k-points, bands at 49 k-points) on 4 vCPUs, summing to 23 s.", "Our DFT code, HSE06 single point with band energies (12 atoms, 50 k-points, bands at 1 k-point): 35 s on 16 vCPUs (AMD EPYC).", "Our DFT code, r²SCAN DFPT Γ-point phonons, permittivity and Born charges with their ground state (12 atoms, 4×4×4 k-mesh, further k-points of its own for the field's response): 29 s on 16 vCPUs (AMD EPYC).", "pydefect, finite-size charge corrections, 13 runs: 2 to 5 s each on 4 vCPUs, summing to 38 s.", "Its runs, timed or not, include those on the perfect crystal, and the semilocal search for the defect's structures."]}}